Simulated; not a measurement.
{"formula": "CsCaInBr6", "space_group": "P312", "property": "refractive index and optical absorption", "method": {"name": "r²SCAN+rVV10 by independent particles, moved to HSE06's gap, without excitons, local fields, phonons or spin–orbit coupling", "program": "dft", "known_error": "In our tests on 54 crystals with direct gaps over 1.2 eV, it missed the refractive index measured below the gap by 3% on average, while Abbe numbers were about a quarter too high, and absorption near the edge was often only half the measured."}, "notes": ["The onsets rest on HSE06's gap, which is too narrow in such halides, and leave out excitons, which lower a real edge and so take back part of that error. In our tests on five, that gap lay from 1.5 eV under the measured edge of absorption to 0.3 above it.", "The remaining notes are on the crystal's structure and ground state.", "The gap of a halide in r²SCAN+rVV10 is typically 25 to 35% too narrow, by our tests."], "caution": "Some of these results are doubtful; see the notes after them.", "structure": {"cell": {"a": 7.197, "c": 7.959}, "sites": [["Cs", "1a", 0, 0, 0], ["Ca", "1d", "1/3", "2/3", 0.5], ["In", "1f", "2/3", "1/3", 0.5], ["Br", "6l", 0.3762, 0.0197, 0.6992]], "relaxed_in": "r²SCAN+rVV10", "starting_structure": "a calculated one from the Alexandria database"}, "values": {"refractive_index_at_long_wavelengths": 1.73, "electronic_permittivity": 2.99, "refractive_index_at_589_nm": 1.77, "refractive_index_at_589_nm_by_polarisation": {"across c": 1.77, "along c": 1.76}, "birefringence_at_long_wavelengths": 0.009, "birefringence_at_589_nm": 0.013, "abbe_number": 26, "onset_of_direct_absorption_at_1_per_μm_eV": 4.2, "onset_above_band_gap_eV": 0.08, "onset_of_direct_absorption_at_10_per_μm_eV": 4.44, "direct_absorption_at_589_nm_per_μm": 0, "efficiency_of_an_ideal_solar_cell_0.5_μm_thick_by_direct_absorption_percent": 0.0}, "ground_state": {"method": "r²SCAN+rVV10", "program": "dft", "energy_above_hull_meV_per_atom": 48, "magnetic_order": "none"}, "notes_on_the_results": {"notes": ["Every transition is moved up by 0.69 eV, which makes the least direct gap 4.13 eV, as in HSE06. That is also its band gap, to within 0.02 eV.", "The transition across r²SCAN+rVV10's least direct gap, at Γ, is weak: its Kane energy 2|p|²/m is 0.78 eV, as a mean over polarisations (1.2 across c and 0.00 along c). That is summed over the 2 transitions within about 0.03 eV of the lowest. The first transition at that point whose mean Kane energy is 1 eV or more lies 0.15 eV higher.", "Some polarisation reaches 1 per μm at 4.16 eV, and at 4.35 eV all of them do, a spread of 0.19 eV. By axis, it is first reached at 4.16 eV across c and 4.35 eV along c.", "Up to 11 eV, the mean ε₂, smoothed by 0.1 eV, has 5 peaks, of which the lowest in energy and the most prominent are 1.3 at 4.6 eV, 5.1 at 6.6 eV, 5.1 at 8.0 eV and 4.9 at 8.5 eV.", "Spin–orbit coupling, which is left out, narrows the least direct gap by 0.17 eV, and may move the onsets by as much."]}, "run_times": {"this_property": ["HSE06 single point with band energies (9 atoms, 3×3×3 k-mesh, bands at 4 k-points): 31 s on 16 vCPUs (Intel Xeon).", "r²SCAN+rVV10 single point with independent-particle optics (9 atoms, 4×4×4 k-mesh, 102 bands, k·p interpolation between the k-points): 33 s on 4 vCPUs (AMD EPYC).", "r²SCAN+rVV10 single point with independent-particle optics (9 atoms, 4×4×4 k-mesh, 1 k-point for the optics, 29 empty bands): 21 s on 4 vCPUs (AMD EPYC).", "Together these used 12 vCPU-minutes."]}}